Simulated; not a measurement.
{"formula": "NiPd3Cu2", "space_group": "Cmmm", "property": "magnetic ground state among collinear orders", "method": {"name": "r²SCAN", "program": "dft", "known_error": "On metals of V to Ni other than oxides and halides in our tests, it told rightly whether a magnet has a net moment or is an antiferromagnet in 82 of 96, made strong magnets' net moments 14% too large on average, and gave moments to 13 of 22 that have no magnetic order. Its competing phases and elements may have used any of our builds. Put on one zero, their energies agreed within 0.13 meV per atom in nine of ten, but about one magnetic run in fifty ended in another state."}, "notes": ["The moments are spins alone, and a site's is that within a sphere whose radius is about 0.4 of its atom's shortest bond.", "A label such as Pd1 counts that element's sites, in the structure's order.", "Moments that are too large can reverse the polarisation's sign, as they do in iron.", "In our tests r²SCAN made most magnetic metals' net moments too large, a few by over half. A weak moment can be several times too large, and even a large one may not be real."], "caution": "Some of these results are doubtful; see the notes after them.", "structure": {"cell": {"a": 4.238, "b": 12.664, "c": 5.911}, "sites": [["Ni", "4i", 0, 0.1662, 0], ["Pd", "4k", 0, 0, 0.2481], ["Pd", "8n", 0, 0.3324, 0.2481], ["Cu", "2b", 0.5, 0, 0], ["Cu", "2c", 0.5, 0, 0.5], ["Cu", "4j", 0, 0.1665, 0.5]], "relaxed_in": "r²SCAN", "starting_structure": "a calculated one from the Alexandria database"}, "values": {"magnetic_order": "ferromagnetic", "kind_of_order_is_decided_in_this_method": true, "net_moment_μB_per_formula_unit": 1.57, "magnetisation_T": 0.23, "site_moments_μB": {"Ni": 1.21, "Pd1": 0.13, "Pd2": 0.12, "Cu1": 0.05}, "spin_polarisation_at_fermi_level_percent": -54, "list_of_orders": [{"order": "parallel spins", "energy_meV_per_magnetic_atom": 0}, {"order": "spins opposed in none of the Ni–Ni pairs at 3.00 Å, none at 4.22 Å and half at 5.92 Å", "energy_meV_per_magnetic_atom": 13.4}, {"order": "spins opposed in none of the Ni–Ni pairs at 3.00 Å, none at 4.22 Å and all at 5.92 Å", "energy_meV_per_magnetic_atom": 20}, {"order": "spins opposed in none of the Ni–Ni pairs at 3.00 Å, 1/3 at 4.22 Å and none at 5.92 Å", "energy_meV_per_magnetic_atom": 22}, {"order": "spins opposed in all of the Ni–Ni pairs at 3.00 Å, 1/3 at 4.22 Å and none at 5.92 Å", "energy_meV_per_magnetic_atom": 48}]}, "ground_state": {"method": "r²SCAN", "program": "dft", "energy_above_hull_meV_per_atom": 16}, "notes_on_the_results": {"notes": ["By their coarse meshes of k-points, the list's energies can be several meV off.", "The polarisation is averaged over about 0.1 eV, and is negative since it favours the minority spin.", "The crystal's relaxation moved far from the starting structure.", "This is the lowest state found from 19 collinear starts. The list's distances and energies, per Ni, are from rougher runs with fewer k-points, on the structure relaxed from parallel spins. With the two compared states relaxed and with the full k-points, the best other state of short period (spins opposed in none of the pairs at 3.00 Å, none at 4.22 Å and all at 5.92 Å) lies 15.9 meV per Ni higher. An order that turns over less often, as with two layers up and two down, or unevenly, as with one spin in four, lies closer to parallel spins, at +11.5 meV per Ni with the full k-points, but isn't counted as the best other state. The list leaves out further states, from +29 up."]}}